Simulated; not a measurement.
{"formula": "EuCuScS3", "space_group": "P2_1/m", "property": "band gap", "method": {"name": "HSE06, without phonons or spin–orbit coupling", "program": "our DFT code", "known_error": "In our tests on three rock-salt chalcogenides of divalent europium, HSE06's gap was 1 to 1.5 eV narrower than the measured one, and we have no test on its other compounds."}, "notes": ["With divalent europium this gap depends on the code: VASP's is usually about 0.3 eV narrower than our DFT code's.", "HSE06 with spin–orbit coupling isn't set up here for magnets.", "Coordinates of k are in the reciprocal axes of the conventional cell.", "The remaining notes are on the crystal's structure and ground state.", "r²SCAN can make the volume of a compound of divalent Eu 5% too small.", "r²SCAN can choose the wrong magnetic order in a metal."], "caution": "The crystal's structure or ground state is in some doubt; see the notes after the results.", "structure": {"cell": {"a": 7.837, "b": 3.789, "c": 8.435, "beta": 104.81}, "sites": [["Eu", "2e", 0.1964, 0.25, 0.2404], ["Cu", "2e", 0.0863, 0.25, 0.5891], ["Sc", "2e", 0.6737, 0.25, 0.1613], ["S", "2e", 0.1058, 0.25, 0.8651], ["S", "2e", 0.556, 0.25, 0.8418], ["S", "2e", 0.7687, 0.25, 0.4775]], "relaxed_in": "r²SCAN", "starting_structure": "a calculated one from the Open Quantum Materials Database"}, "values": {"band_gap_eV": 1.05, "gap_type": "direct", "valence_top_at": "zone-boundary point k = (0, 0, 0.5)", "conduction_bottom_at": "zone-boundary point k = (0, 0, 0.5)", "least_direct_gap_eV": 1.05, "band_gap_with_spin_orbit_eV": null}, "measured": ["Measured on EuScCuS3 (Cmcm): band gap 1.63 eV (powder, diffuse reflectance)."], "ground_state": {"method": "r²SCAN", "program": "our DFT code", "energy_above_hull_meV_per_atom": 10, "band_gap_eV": 0.0, "magnetic_order": "antiferromagnetic", "kind_of_order_is_decided_in_this_method": false}, "notes_on_the_results": {"notes": ["The valence bands are as high at a point near k = (0.1, 0, −0.43), to within 0.01 eV.", "The structure was relaxed as a metal's, since r²SCAN leaves it no gap.", "The remaining notes are on the crystal's structure and ground state.", "The crystal lies 10 meV per atom above another structure of this formula, one built by analogy with a form of BaCuScS₃, in space group Cmcm.", "The magnetic order is undecided, since the lowest states are too close to rank with confidence.", "r²SCAN puts europium's filled 4f states too high, which often closes a gap. In that functional the crystal's electrons nearly fill whole bands, so the real one may well be a semiconductor."]}, "run_times": {"this_property": ["Our DFT code, HSE06 single point with band energies (12 atoms, 72 k-points, bands at 8 k-points, spin-polarised): 1.9 min on 16 vCPUs (Intel Xeon)."]}}